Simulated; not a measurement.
{"material": "amorphous Si₅₁B₃₆Al₁₃ oxide", "nominal_atomic_percent": {"Al": 4.72, "B": 13.07, "O": 63.7, "Si": 18.51}, "how_its_cells_were_made": "The learned potential PET-MAD-S 1.6 cooled 6 melts of about 101 atoms (starting temperature 3800 to 4500 K) at 100 to 120 K/ps, with its pressure corrected to DFT's, to 45% of their starting temperature, and then to 300 K in a few ps. VASP, in r²SCAN+rVV10 without spin, then relaxed each glass's atoms and volume at 0 K. Springs kept the hot anions from pairing. So fast a quench leaves more disorder than a real glass has, and the composition may really crystallise or unmix.", "cell": "Number 1 of 6. One cell's values scatter about the glass's.", "atoms_in_the_cell": {"Al": 5, "B": 13, "O": 63, "Si": 18}, "structure": {"method": "A learned potential's quench, last relaxed in r²SCAN+rVV10 by our DFT code.", "cubic_cell_side_angstrom": 11.245, "positions_angstrom": {"Al": [[9.65, 6.41, 4.39], [0.01, 4.95, 6.14], [6.31, 10.87, 0.43], [0.95, 8.28, 3.2], [9.38, 7.73, 1.97]], "B": [[3.54, 7.81, 6.41], [0.23, 7.94, 5.6], [3.72, 3.39, 8.58], [7.41, 9.91, 5.03], [8.0, 1.65, 1.04], [2.46, 8.1, 0.78], [0.69, 2.56, 5.29], [4.52, 3.36, 3.09], [4.42, 9.71, 2.01], [2.24, 9.71, 10.07], [7.58, 1.85, 7.35], [9.18, 8.62, 5.87], [0.09, 5.8, 8.76]], "O": [[3.52, 9.78, 9.58], [1.86, 7.67, 1.87], [5.65, 2.53, 3.15], [1.82, 8.83, 11.02], [4.18, 9.08, 3.2], [10.66, 7.34, 3.13], [7.45, 10.33, 10.31], [10.6, 2.18, 5.35], [5.67, 9.74, 1.51], [0.46, 9.87, 2.79], [1.62, 1.58, 5.15], [6.04, 7.94, 10.56], [8.5, 6.43, 2.89], [7.0, 4.6, 3.72], [10.53, 8.79, 6.14], [3.47, 3.12, 3.91], [9.63, 4.61, 5.24], [1.3, 6.37, 9.14], [5.43, 0.77, 10.78], [4.45, 4.41, 2.21], [8.41, 1.54, 10.99], [3.47, 1.79, 0.93], [8.67, 7.5, 5.33], [3.67, 9.05, 7.02], [3.85, 7.12, 9.23], [3.2, 4.65, 8.53], [8.18, 2.44, 4.34], [8.59, 2.67, 6.91], [10.66, 10.44, 0.39], [6.65, 5.51, 1.34], [3.8, 7.81, 0.6], [5.97, 7.09, 3.4], [7.5, 0.41, 1.57], [1.16, 0.77, 1.48], [8.23, 8.03, 9.16], [9.88, 11.24, 9.35], [4.56, 0.2, 7.88], [9.85, 0.42, 2.5], [7.68, 1.14, 8.52], [6.42, 1.74, 6.65], [4.24, 7.53, 5.28], [9.37, 7.44, 0.28], [10.65, 8.76, 9.58], [8.34, 9.72, 6.02], [4.7, 5.57, 10.97], [3.74, 2.67, 9.75], [8.64, 9.28, 2.23], [6.23, 9.24, 4.95], [1.06, 3.85, 5.38], [1.27, 10.59, 9.62], [5.62, 3.22, 0.23], [10.16, 6.22, 9.32], [3.11, 0.63, 3.28], [4.21, 1.09, 5.5], [11.12, 6.57, 5.56], [0.07, 4.83, 7.82], [4.2, 2.83, 7.44], [7.93, 2.76, 1.8], [3.39, 10.39, 1.34], [1.32, 8.32, 4.91], [2.78, 6.8, 6.96], [7.7, 10.88, 4.08], [5.91, 9.32, 8.39]], "Si": [[6.91, 8.83, 9.54], [6.96, 5.97, 2.86], [9.62, 7.58, 9.97], [9.22, 3.0, 5.44], [4.61, 7.15, 10.65], [5.18, 8.27, 4.2], [4.37, 9.88, 8.19], [4.85, 1.45, 6.92], [3.09, 1.65, 4.51], [7.18, 3.06, 3.25], [4.55, 2.08, 11.0], [2.77, 6.19, 8.46], [8.41, 0.47, 9.75], [8.49, 10.78, 2.69], [2.75, 0.58, 1.73], [11.19, 10.98, 1.82], [10.98, 10.25, 10.06], [5.35, 4.67, 0.88]]}}, "density": {"method": "The volume that VASP's r²SCAN+rVV10 gave after the learned potential's quench.", "known_error": "It was 4% from the measured density (root mean square) in 45 oxide glasses and dense films.", "caution": "Some of these results are doubtful; see the notes after them.", "g_per_cm3": 2.09, "notes_on_the_results": {"caution": ["In this cell, 9.2% of the volume lies over 2.2 Å from any atom, where another cell of this glass has 3%. Such holes can put the density, the conductivity and the dielectric constants far under a dense film's."]}}, "thermal_conductivity": {"method": "Calculated by the harmonic theory of Allen and Feldman, in r²SCAN+rVV10 without spin, by our plane-wave PAW DFT code. That relaxed the cell's atoms again at its volume, to 0.003 eV/Å, and found its force constants by perturbation theory, at 500 eV and Γ. They were interpolated to 4×4×4 wavevectors, with the long-ranged forces of the Born charges. A mode's diffusivity sums its couplings to the others by the heat flux, and we gave that sum's delta function a Gaussian's standard deviation of 1.7 meV, which is four spacings of the lower half of the modes. The modes have Bose–Einstein statistics, and the structure is frozen at every temperature. Anharmonicity, the long free paths of sound waves, any electrons' heat and a film's interfaces are left out.", "known_error": "It usually reads low, and it failed its check on films. For about 55 bulk oxide glasses at room temperature, it gave a median 0.8 of the measured value, and 0.65 to 1.1 for eight in ten. About a quarter of those were measured as diffusivities, which we multiplied by our own heat capacities. For 19 oxide and nitride films the median was 0.8 too, but that range was 0.5 to 1.6, and it predicted the changes between one laboratory's films no better than assuming none. In–Zn and In–Ga–Zn oxides read 0.45 to 0.75, and no oxide of Hf or Zr could be checked. Other temperatures are nearly unchecked, and the cold values can be much lower still, as Si₃N₄'s was at 100 K.", "at_300_k_w_per_m_k": 0.702, "along_x_y_and_z_at_300_k_w_per_m_k": [0.788, 0.695, 0.622], "by_temperature_w_per_m_k": {"100 K": 0.342, "150 K": 0.476, "200 K": 0.574, "250 K": 0.646, "300 K": 0.702, "400 K": 0.782, "500 K": 0.835, "600 K": 0.872}}, "dielectric_response": {"method": "Perturbation theory in r²SCAN+rVV10 by our DFT code, on a shifted 2×2×2 mesh, with the ions' part from the harmonic modes at Γ. One soft mode can dominate that part in a cell.", "known_error": "These weren't themselves checked against measurements. In 356 oxide cells both constants were a median 2% above those of a method in VASP, whose static constant erred by about 25% against measured oxides. That one was 1.6 to 1.8 times too high for five of nine films with much La or Zr, and only 0.4 to 0.6 of the four highest measured constants, those of Nb₂O₅, SrTa₂O₆, LaLuO₃ and a bismuth borate.", "electronic_dielectric_constant": 2.14, "static_dielectric_constant": 3.84, "mean_born_charges_e": {"Al": 2.59, "B": 2.22, "O": -1.59, "Si": 3.24}}, "run_times": ["r²SCAN+rVV10 relaxation, perturbation theory with a field and Allen–Feldman sums in our DFT code (99 atoms): 424 s on 16 vCPUs (AMD EPYC)."]}